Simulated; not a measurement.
{"formula": "La3Ru4Ga4", "space_group": "I-43m", "property": "Mössbauer parameters", "of": {"nucleus": "99Ru"}, "method": {"name": "r²SCAN", "program": "dft", "known_error": "In our tests its isomer shifts missed 11 measured ones by 0.06 mm/s on average, of a range of 1.9."}, "notes": ["The parameters are for atoms at rest. Velocities are for the γ ray of 89.4 keV. The coupling is eQVzz, for the excited level's tabulated quadrupole moment Q of +231 mb (Stone, IAEA, INDC(NDS)-0833, 2021).", "The isomer shift is against Ru metal, from the density at the nucleus by a straight line that is fitted to the measured shifts of 11 sites. Four of those are complex ions, which we calculated in salts of our own choice. We haven't compared this nucleus's calculated couplings with measured ones."], "values": {"sites": {"Ru": {"isomer_shift_mm_per_s": -0.25, "quadrupole_coupling_mm_per_s": -0.43, "Vzz_1e21_V_per_m2": -5.52, "asymmetry": 0, "Vzz_axis": "along ⟨111⟩ (towards a neighbouring Ga)"}}}, "structure": {"cell": {"a": 7.699}, "sites": [["La", "6b", 0, 0.5, 0.5], ["Ru", "8c", 0.1245, 0.1245, 0.1245], ["Ga", "8c", 0.3078, 0.3078, 0.3078]], "relaxed_in": "r²SCAN", "starting_structure": "a calculated one from the Alexandria database"}, "ground_state": {"method": "r²SCAN", "program": "dft", "energy_above_hull_meV_per_atom": 29, "magnetic_order": "none"}, "notes_on_the_results": {"notes": ["By Löwdin's projections, Ru's d orbitals hold 7.44 electrons, and dxy + dx²−y² − (dxz + dyz)/2 − dz² is +0.12, with z along the axis of Vzz. These counts move charge from anions to cations, so they compare only between sites with like neighbours, and to about 0.03 electron. A positive imbalance makes Vzz more positive, but uneven p orbitals, which aren't counted, often outweigh it."]}, "run_times": {"this_property": ["r²SCAN single point with electric field gradients, 2 runs (11 atoms): 21 s (8×8×8 k-mesh) and 32 s (10×10×10 k-mesh) on 4 vCPUs (AMD EPYC).", "r²SCAN single point (11 atoms, 8×8×8 k-mesh): 31 s on 4 vCPUs (AMD EPYC).", "Together these used 5.6 vCPU-minutes."]}}